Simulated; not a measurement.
{"subject": "A step of wet etching: the Sn–O bond of Sn(OH)₃–OSn(OH)₃, attacked in water by OH⁻, with 4 further water molecules", "context": "The cluster is a free molecule that stands for one site of SnO₂, with no lattice to hold it. A metal starts with at most four neighbours here, fewer than it has in many solids, and so may react far more easily than its film. Its levels include its uptake of water, which is taken to be fast, so they aren't like for like with a nonmetal's. It can take up only the case's own few waters, which it shares with any second metal, so it may still have too few. The etchant is met in TMAH, KOH and ammonia baths. Clusters and etchants are crossed systematically, so this needn't be a workable etch, and one step's rate isn't a film's etch rate.", "cluster_smiles": "[OH][Sn]([OH])([OH])[O:2][Sn:1]([OH])([OH])[OH]", "etchant_smiles": "[OH-:3]", "numbered_atoms": "1 is the centre, 2 leaves it, and 3 or an atom like it attacks. Protons on N, O, S and halogens are free to move, so the names are of the starting forms.", "total_charge": -1, "method": {"search": "A learned potential (OrbMol-v2), with a correction for the solvent that we fitted to DFT, searched at random for the complexes, intermediates and saddles, with protons passing directly or by way of the other molecules. It kept only paths on which the named etchant breaks the named bond, though a water may bind the centre too, and which leave the cluster's other bonds whole. So an attack by another of the molecules, on another bond or on a capping group may be faster. It also left out structures with a further bridge to a metal, which can be much lower. Most of that search ran on a quicker network that we taught to copy the potential, which then refined the lowest. A second search tried more of the waters on each metal, and other ways of sharing them and their protons, at the minima and saddles of the likelier paths, and a third did so again at those that then seemed to decide the barrier. DFT converged those that seemed clearly lower, and ωB97M-V chose among them. B3LYP-D4 binds each of a metal's ligands about 10 kJ/mol more weakly than ωB97M-V. That, and its liking for H₃O⁺, were then allowed for in choosing those forms, the paths and the side wells. All structures are closed shells, so no path by way of radicals, or of the solid's own electrons and holes, was searched.", "structures_and_vibrations": "B3LYP-D4 in PySCF, in a C-PCM continuum of water with SMD's radii (but at least 2 Å for metals), then converged the lowest candidates, followed each saddle downhill to both its ends by relaxations in short steps, and gave the vibrations, by differences of its forces. Its basis is def2-SVP on H to F, and def2-TZVP on heavier atoms without the main groups' f functions, with diffuse functions on N, chalcogens and halogens. Every structure, vibration and energy here is from DFT or beyond. ", "energies": "Final energies are single points by PySCF, in the def2-TZVPD basis with density fitting, in SMD's continuum of water at 25 °C, with SMD18's radii for Br and I and at least 2 Å for each metal. Elements past Kr have def2's scalar-relativistic core potentials, and there is no other relativity, no spin–orbit coupling and no counterpoise correction. The second continuum is C-PCM, with 1.2 times the van der Waals radii (1.32 Å for H, and at least 2.4 Å for metals) and no surface tensions. The values in a vacuum are on the same structures. There most ions with two or more negative charges don't bind their last electrons, which only the basis holds in. CCSD(T) is a composite estimate of its basis limit in a vacuum, with ωB97M-V's solvation energy added: Hartree–Fock in quadruple zeta, MP2's correlation extrapolated from triple and quadruple zeta (both by PySCF), and Psi4's DLPNO-CCSD(T) less its local MP2 in triple zeta, with its normal cut-offs, but for a tight one on pairs and looser ones on triples. The bases are jun-cc-pV(n+d)Z for H, B to F and Al to Cl, cc-pwCVnZ for the d block, and aug-cc-pwCVnZ less its highest diffuse shell for the heavier p block, with core potentials from Cu on. The d block's outer cores and the heavier p block's d shells are correlated, and other cores are frozen. On 14 small reactions of ours, the local approximation was 0.014 eV (0.6% of their mean size) from canonical CCSD(T) on average, and at most 0.04 eV (3%), and bound every complex a little too weakly.", "charges_and_bond_orders": "Charges, Wiberg's bond orders (both in intrinsic atomic orbitals) and frontier levels are ωB97M-V's in SMD. Atoms are numbered by their lines in that point's own structure, and angles are in degrees.", "free_energies": "A free energy adds to each method's energy the zero-point and thermal terms of a rigid rotor and harmonic oscillator, with Grimme's free-rotor entropy for soft modes, at 1 mol/L. Each state is the lowest arrangement that was found for it, with no symmetry number or entropy of conformers, so values are for one bond. Changes of conformer and of hydrogen bonds, the moves of protons away from an intermediate's centre or within the reactants' and products' complexes, and a metal's uptake of water are all taken to be fast.", "barriers_and_rates": "The barrier is the largest rise in free energy along the path, from the separate reactants, their complex, or any intermediate that is reached before that rise's top. B3LYP-D4, with estimated thermal terms, judges which minima off the path are so reached. But where such a minimum seemed deep enough to raise the barrier, and its way in lay within about 30 kJ/mol of that top, ωB97M-V at 25 °C settles it for all methods. Every method's barrier is along the path that is lowest by ωB97M-V, which needn't be its own lowest. Rates are Eyring's, with no tunnelling or recrossing. The continuum is that of pure water at 25 °C at every temperature, which is a rough stand-in for a hot or concentrated bath, and its own entropy is counted in the energy. Bringing molecules together costs a gas's entropy here, so a barrier from the separate reactants probably grows too fast with temperature, by roughly 15 kJ/mol in 100 K, and these rates give no reliable activation energy."}, "known_errors": "These calculations missed their check against measurements, in every method. On 31 measured rates of molecules in water, ωB97M-V's barriers are 13 kJ/mol (17%) off on average, which is over a hundredfold in rate. It orders 49 of 53 clearly different pairs of molecules' rates rightly, but its differences are about as far off as the measured ones are large. Against 19 etch rates of Si, Ge and their compounds, each taken as one site's barrier, it's 27 kJ/mol (30%) off, and orders only 16 of 21 clear pairs rightly, so it doesn't predict selectivities. Its 22 activation energies are 30 kJ/mol (51%) too low on average. No molecule tested an oxidation, fluoride's attack on Si, or any bond of Si or Ge but Si–O, and nothing tested HfO₂, ZrO₂, a low-k film or any III–V compound but AlN. For metals, ωB97M-V's barriers are 15 kJ/mol (29%) too low on average for eight exchanges on dissolved Al and Ga. Against nine etch rates of metals' oxides they are 44 (54%) too low, and order only 8 of 14 clear pairs rightly. Water's own path also runs in such a bath, so a barrier above water's doesn't mean that this etchant slows the step. In our own tests, three new searches in place of the one, with an earlier and less thorough way of following them up, moved 102 barriers by 4 kJ/mol (6%) on average, 13 of them by over 10, and by at most 26. Converging and vibrating the structures again in a triple-zeta basis on every atom moved 21 smaller cases' barriers by 1.2 kJ/mol (1.4%) on average, and by at most 4. The forces leave out the grid's response. Adding it, on a finer grid, moved 34 structures' free energies by 0.3 kJ/mol on average (0.4% of a typical barrier), and by at most 3.", "separate_reactants": {"about": "The zero of every level is the cluster alone at 1 mol/L, and the etchant together with its waters at 1 mol/L, each in the continuum. Its metal has taken up no more water there, so the other levels include any that it then binds. The etchant's waters are arranged as in a further search, for forms with fewer hydrogen bonds, whose softer vibrations lower the free energy. ", "cluster": {"centre": "Sn6", "centre's_charge": 2.04, "centre's_neighbours": [{"atoms": "Sn6–O5", "group": "O(Sn), which leaves", "length_ang": 1.967, "bond_order": 0.71, "charge": -1.03, "hydrogen_bonds_accepted": 0}, {"atoms": "Sn6–O7", "group": "OH", "length_ang": 1.975, "bond_order": 0.72, "charge": -0.91, "hydrogen_bonds_accepted": 0, "angle_from_the_leaving_atom": 105}, {"atoms": "Sn6–O8", "group": "OH", "length_ang": 1.995, "bond_order": 0.66, "charge": -0.9, "hydrogen_bonds_accepted": 1, "angle_from_the_leaving_atom": 103}, {"atoms": "Sn6–O9", "group": "OH", "length_ang": 1.979, "bond_order": 0.71, "charge": -0.91, "hydrogen_bonds_accepted": 0, "angle_from_the_leaving_atom": 114}], "highest_filled_eV": -11.376, "lowest_empty_eV": -0.592}, "etchant_with_its_waters": {"molecules": "OH⁻ + 4 H₂O", "highest_filled_eV": -9.997}}, "mechanism": "hydrolysis, in which the metal's uptake of water isn't counted as a step of its own", "lowest_path_found": [{"point": "the reactants' complex", "molecules": "Sn₂H₁₃O₁₁⁻ + H₂O", "free_energy_at_25_C_kJ_per_mol": {"ωB97M-V": -154.3, "PBE0-D3(BJ)": -130.1, "r²SCAN-D4": -162.9, "LC-ωPBE-D3(BJ)": -143.2, "ωB97M-V in C-PCM": -177.2}, "energy_without_thermal_terms_by_ωB97M-V_kJ_per_mol": -252.8, "centre": "Sn6", "centre's_charge": 1.94, "centre's_neighbours": [{"atoms": "Sn6–O5", "group": "OH(Sn), which leaves", "length_ang": 2.142, "bond_order": 0.39, "charge": -0.86, "hydrogen_bonds_accepted": 0}, {"atoms": "Sn6–O7", "group": "OH", "length_ang": 2.069, "bond_order": 0.51, "charge": -0.9, "hydrogen_bonds_accepted": 1, "angle_from_the_leaving_atom": 84}, {"atoms": "Sn6–O8", "group": "OH", "length_ang": 2.065, "bond_order": 0.54, "charge": -0.94, "hydrogen_bonds_accepted": 1, "angle_from_the_leaving_atom": 82}, {"atoms": "Sn6–O9", "group": "OH", "length_ang": 2.041, "bond_order": 0.58, "charge": -0.98, "hydrogen_bonds_accepted": 0, "angle_from_the_leaving_atom": 93}, {"atoms": "Sn6–O10", "group": "OH", "length_ang": 2.043, "bond_order": 0.58, "charge": -0.98, "hydrogen_bonds_accepted": 0, "angle_from_the_leaving_atom": 172}, {"atoms": "Sn6–O13", "group": "OH₂", "length_ang": 2.233, "bond_order": 0.32, "charge": -0.75, "hydrogen_bonds_accepted": 0, "angle_from_the_leaving_atom": 84}]}, {"point": "saddle 1", "what": "Between the two ends of its descents, Sn6–O5 breaks.", "unstable_mode_per_cm": "81i", "that_mode_mostly_changes": ["O5–Sn6"], "free_energy_at_25_C_kJ_per_mol": {"ωB97M-V": -109.1, "PBE0-D3(BJ)": -88.6, "r²SCAN-D4": -116.1, "LC-ωPBE-D3(BJ)": -99.6, "ωB97M-V in C-PCM": -127.5}, "energy_without_thermal_terms_by_ωB97M-V_kJ_per_mol": -202.3, "centre": "Sn6", "centre's_charge": 1.95, "centre's_neighbours": [{"atoms": "Sn6–O5", "group": "OH(Sn), which leaves", "length_ang": 3.087, "bond_order": 0.05, "charge": -0.91, "hydrogen_bonds_accepted": 1}, {"atoms": "Sn6–O7", "group": "OH", "length_ang": 2.053, "bond_order": 0.56, "charge": -0.93, "hydrogen_bonds_accepted": 1, "angle_from_the_leaving_atom": 86}, {"atoms": "Sn6–O8", "group": "OH", "length_ang": 2.073, "bond_order": 0.51, "charge": -0.89, "hydrogen_bonds_accepted": 1, "angle_from_the_leaving_atom": 85}, {"atoms": "Sn6–O9", "group": "OH", "length_ang": 2.03, "bond_order": 0.59, "charge": -0.94, "hydrogen_bonds_accepted": 1, "angle_from_the_leaving_atom": 63}, {"atoms": "Sn6–O10", "group": "OH", "length_ang": 2.016, "bond_order": 0.63, "charge": -0.95, "hydrogen_bonds_accepted": 0, "angle_from_the_leaving_atom": 174}, {"atoms": "Sn6–O13", "group": "OH", "length_ang": 2.043, "bond_order": 0.55, "charge": -0.88, "hydrogen_bonds_accepted": 1, "angle_from_the_leaving_atom": 75}]}, {"point": "the products' complex", "molecules": "SnH₇O₆⁻ + SnH₈O₆", "free_energy_at_25_C_kJ_per_mol": {"ωB97M-V": -132.9, "PBE0-D3(BJ)": -110.5, "r²SCAN-D4": -143.2, "LC-ωPBE-D3(BJ)": -124.7, "ωB97M-V in C-PCM": -149.1}, "energy_without_thermal_terms_by_ωB97M-V_kJ_per_mol": -215.8, "centre": "Sn6", "centre's_charge": 1.95, "centre's_neighbours": [{"atoms": "Sn6–O5", "group": "OH(Sn), which leaves", "length_ang": 6.302, "bond_order": 0, "charge": -0.99, "hydrogen_bonds_accepted": 0}, {"atoms": "Sn6–O7", "group": "OH", "length_ang": 2.045, "bond_order": 0.57, "charge": -0.98, "hydrogen_bonds_accepted": 0}, {"atoms": "Sn6–O8", "group": "OH₂", "length_ang": 2.194, "bond_order": 0.34, "charge": -0.75, "hydrogen_bonds_accepted": 0}, {"atoms": "Sn6–O9", "group": "OH", "length_ang": 2.058, "bond_order": 0.52, "charge": -0.89, "hydrogen_bonds_accepted": 1}, {"atoms": "Sn6–O10", "group": "OH₂", "length_ang": 2.208, "bond_order": 0.33, "charge": -0.75, "hydrogen_bonds_accepted": 0}, {"atoms": "Sn6–O13", "group": "OH", "length_ang": 2.038, "bond_order": 0.58, "charge": -0.98, "hydrogen_bonds_accepted": 0}, {"atoms": "Sn6–O14", "group": "OH", "length_ang": 2.043, "bond_order": 0.57, "charge": -0.98, "hydrogen_bonds_accepted": 0}]}], "barrier": {"at_25_C_kJ_per_mol": {"ωB97M-V": 45.2, "PBE0-D3(BJ)": 41.5, "r²SCAN-D4": 46.8, "LC-ωPBE-D3(BJ)": 43.6, "ωB97M-V in C-PCM": 49.6}, "range_over_the_methods_kJ_per_mol": 8.1, "that_range_as_percent_of_ωB97M-V's_barrier": 18, "by_ωB97M-V_it_runs": "from the reactants' complex to saddle 1", "its_parts_by_ωB97M-V_kJ_per_mol": {"energy_in_a_vacuum": 69.9, "the_continuum": -19.4, "zero_point_energy": -4.0, "thermal_enthalpy": 0.0, "minus_T_times_entropy": -1.2}, "the_same_rise_by_the_structures'_B3LYP-D4_kJ_per_mol": 43.5}, "rates": [{"celsius": 25, "barrier_by_ωB97M-V_kJ_per_mol": 45.2, "log10_of_the_rate_per_second_with_1_mol_per_L_of_etchant": {"ωB97M-V": 4.9, "PBE0-D3(BJ)": 5.5, "r²SCAN-D4": 4.6, "LC-ωPBE-D3(BJ)": 5.1, "ωB97M-V in C-PCM": 4.1}}, {"celsius": 80, "barrier_by_ωB97M-V_kJ_per_mol": 45.5, "log10_of_the_rate_per_second_with_1_mol_per_L_of_etchant": {"ωB97M-V": 6.1, "PBE0-D3(BJ)": 6.7, "r²SCAN-D4": 5.9, "LC-ωPBE-D3(BJ)": 6.4, "ωB97M-V in C-PCM": 5.5}}], "net_reaction": {"about": "That bond's reaction with the neutral reagent, between separate molecules in the continuum with no explicit water, each at 1 mol/L but for water, which is pure. Against eight measured equilibria, ωB97M-V's net reactions are 28 kJ/mol (109%) too favourable for the four in which HF replaces a borate's OH, and 6 (47%) off on average for the rest.", "smiles": "O + [OH][Sn]([OH])([OH])[O][Sn]([OH])([OH])[OH] >> [OH][Sn]([OH])([OH])[OH] + [OH][Sn]([OH])([OH])[OH]", "free_energy_at_25_C_kJ_per_mol": {"ωB97M-V": -12.3, "PBE0-D3(BJ)": -11.3, "r²SCAN-D4": -11.2, "LC-ωPBE-D3(BJ)": -11.4, "CCSD(T)": -8.0, "ωB97M-V in C-PCM": -9.2}, "energy_without_thermal_terms_by_ωB97M-V_kJ_per_mol": 21.3}, "starts_in_the_search": 11675, "series": ["M(OH)₃–OM(OH)₃, in which what changes is the element M", "Sn(OH)₃ bound to a metal through O, in which what changes is the group that leaves", "Sn(OH)₃–OSn(OH)₃ with each etchant"], "structures_ang": {"the separate cluster": ["O -0.421 2.334 -2.634", "Sn 0.180 0.632 -1.827", "O -1.184 -0.805 -1.900", "O 1.748 0.266 -2.974", "O 0.705 0.895 0.064", "Sn 0.072 -0.106 1.635", "O -0.636 1.274 2.857", "O -1.339 -1.302 0.886", "O 1.493 -1.067 2.622", "H -1.204 2.687 -2.177", "H -1.347 -1.128 -0.982", "H 2.152 -0.593 -2.761", "H -0.697 0.946 3.771", "H -1.331 -2.187 1.290", "H 1.810 -1.846 2.132"], "the reactants' complex": ["O -0.920 3.012 1.361", "Sn 0.306 2.055 0.045", "O 1.351 3.803 -0.067", "O -0.851 2.166 -1.649", "O -0.736 0.235 0.552", "Sn -0.205 -1.841 0.547", "O 1.574 -1.179 1.370", "O -1.979 -1.995 -0.499", "O -0.997 -2.173 2.398", "O 0.378 -3.781 0.285", "O -1.458 -0.354 -2.662", "O 1.588 1.348 1.753", "O 0.773 -1.348 -1.399", "O 1.695 1.009 -1.071", "H -1.542 2.381 1.753", "H 2.064 3.722 -0.717", "H -1.650 2.691 -1.485", "H 1.208 1.573 2.619", "H -2.141 -2.916 -0.757", "H -1.877 -2.572 2.320", "H 0.865 -3.881 -0.547", "H -1.849 -0.880 -1.924", "H -1.652 0.308 0.236", "H 1.254 -0.451 -1.280", "H 1.624 0.320 1.704", "H 2.577 1.055 -0.672", "H 0.052 -1.110 -2.038", "H -1.301 0.549 -2.285", "H 1.846 -1.746 2.108"], "saddle 1": ["O -1.151 3.188 0.796", "Sn -0.570 2.045 -0.792", "O 0.402 3.569 -1.714", "O 0.381 0.706 -2.292", "O -1.243 0.332 0.077", "Sn 0.613 -2.124 0.303", "O -0.483 -2.620 1.966", "O 1.584 -1.321 -1.344", "O -1.033 -2.333 -0.868", "O 1.782 -3.765 0.260", "O -2.136 2.342 -2.061", "O 1.369 1.658 0.302", "O 1.519 -0.668 1.413", "O -1.640 -0.214 2.711", "H -1.568 2.634 1.474", "H 1.286 3.701 -1.338", "H 0.988 1.185 -2.880", "H -1.187 -3.247 1.736", "H 2.499 -1.078 -1.131", "H 1.421 0.747 0.763", "H 1.559 -4.355 0.998", "H -2.876 1.762 -1.824", "H -1.466 -0.396 -0.534", "H -1.552 0.106 1.781", "H 1.525 2.322 0.993", "H -1.264 -1.121 2.626", "H 1.124 -0.618 2.299", "H -0.781 -2.330 -1.805", "H 0.900 -0.106 -1.915"], "the products' complex": ["O -0.153 -0.852 1.909", "Sn -1.498 0.740 1.899", "O -0.700 1.476 3.641", "O 0.147 1.923 0.952", "O -2.636 2.435 1.682", "Sn 1.632 -0.665 -1.765", "O 3.338 -1.774 -1.566", "O 0.658 -1.878 -0.218", "O 1.999 0.576 -0.165", "O -0.288 0.419 -1.888", "O -1.988 0.173 -0.056", "O -2.928 -0.457 2.757", "O 2.451 0.673 -3.067", "O 0.741 -1.886 -3.141", "H 0.326 -1.418 0.671", "H -1.119 1.032 4.393", "H 0.882 1.383 0.475", "H 3.230 -2.444 -0.873", "H -0.082 -2.401 -0.565", "H 2.759 1.149 -0.347", "H -0.762 0.231 -2.713", "H -2.344 -0.729 -0.068", "H -3.158 2.370 0.868", "H 1.375 -2.562 -3.427", "H -3.765 0.027 2.825", "H 0.564 -0.711 2.546", "H 2.481 0.298 -3.961", "H -0.982 0.292 -1.111", "H -0.180 2.577 0.314"]}, "run_times": ["search by a learned potential (OrbMol-v2) plus a model of solvation (29 atoms): 923 s on 32 vCPUs (AMD EPYC).", "convergence of saddles, with the descents to their ends, by B3LYP-D4 in C-PCM water, in PySCF, 2 runs (29 atoms): 674 to 1,274 s each on 16 vCPUs (AMD EPYC, Intel Xeon).", "relaxation of the lowest candidates by B3LYP-D4 in C-PCM water, in PySCF, 4 runs (29 atoms): 386 to 561 s each on 16 vCPUs (AMD EPYC).", "search by a learned potential (OrbMol-v2) plus a model of solvation, 5 runs (14 to 29 atoms): 139 to 897 s each on 16 vCPUs (AMD EPYC, Intel Xeon).", "vibrations by B3LYP-D4 in C-PCM water, in PySCF, 3 runs (29 atoms): 931 to 1,428 s each on 32 vCPUs (AMD EPYC).", "def2-TZVPD single points in PySCF, in four functionals in SMD water, and in ωB97M-V also in C-PCM and a vacuum, 6 runs (29 atoms): 894 to 1,196 s each on 8 vCPUs (AMD EPYC, Intel Xeon).", "relaxation of the lowest candidates by B3LYP-D4 in C-PCM water, in PySCF (15 atoms): 288 s on 8 vCPUs (AMD EPYC).", "vibrations by B3LYP-D4 in C-PCM water, in PySCF (15 atoms): 254 s on 16 vCPUs (AMD EPYC).", "search by a learned potential (OrbMol-v2) plus a model of solvation, with no result as it stopped with an error: 64 s on 16 vCPUs (AMD EPYC).", "relaxation of the lowest candidates by B3LYP-D4 in C-PCM water, in PySCF, 3 runs (3 to 14 atoms): 17 to 130 s each on 4 vCPUs (AMD EPYC).", "vibrations by B3LYP-D4 in C-PCM water, in PySCF, 3 runs (3 to 14 atoms): 7 to 258 s each on 4 vCPUs (AMD EPYC, Intel Xeon).", "search by a learned potential (OrbMol-v2) plus a model of solvation, 2 runs (3 to 9 atoms): 10 to 143 s each on 4 vCPUs (AMD EPYC).", "def2-TZVPD single points in PySCF, in four functionals in SMD water, and in ωB97M-V also in C-PCM and a vacuum, 4 runs (3 to 15 atoms): 18 to 378 s each on 4 vCPUs (AMD EPYC)."]}